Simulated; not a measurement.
{"formula": "Sr2ZnRhO6", "space_group": "P2_1/c", "property": "magnetic ground state among collinear orders", "method": {"name": "r²SCAN", "program": "dft", "known_error": "On insulators without a U in our tests, it told rightly whether a magnet has a net moment or is an antiferromagnet in 124 of 135, missed measured ordered moments by 0.4 μB on average, and gave an order to 9 of 22 that really have none. Its competing phases and elements may have used one too. Put on one zero, their energies agreed within 0.13 meV per atom in nine of ten, but about one magnetic run in fifty ended in another state."}, "notes": ["The moments are spins alone, and a site's is that within a sphere whose radius is about 0.4 of its atom's shortest bond. That holds only a third to three quarters of a 4d or 5d ion's spin.", "A label such as O1 counts that element's sites, in the structure's order."], "caution": "Some of these results are doubtful; see the notes after them.", "structure": {"cell": {"a": 5.596, "b": 5.562, "c": 9.65, "beta": 125.36}, "sites": [["Sr", "4e", 0.2528, 0.0212, 0.7498], ["Zn", "2a", 0, 0, 0], ["Rh", "2d", 0.5, 0, 0.5], ["O", "4e", 0.2047, 0.0048, 0.2582], ["O", "4e", 0.2622, 0.7168, 0.0281], ["O", "4e", 0.3124, 0.2314, 0.0275]], "relaxed_in": "r²SCAN", "starting_structure": "a calculated one from the Alexandria database"}, "values": {"magnetic_order": "antiferromagnetic", "kind_of_order_is_decided_in_this_method": true, "net_moment_μB_per_formula_unit": 0.0, "site_moments_μB": {"Rh": [1.24, -1.24], "O1": [0.19, -0.19], "O2": [0.18, -0.18], "O3": [0.17, -0.17]}, "list_of_orders": [{"order": "the ground state's order (spins opposed in 3/5 of the Rh–Rh pairs at 5.57 Å and all at 5.60 Å)", "energy_meV_per_magnetic_atom": -30}, {"order": "spins opposed in 4/5 of the Rh–Rh pairs at 5.57 Å and none at 5.60 Å", "energy_meV_per_magnetic_atom": -28}, {"order": "spins opposed in 3/5 of the Rh–Rh pairs at 5.57 Å and none at 5.60 Å", "energy_meV_per_magnetic_atom": -25}, {"order": "spins opposed in 2/5 of the Rh–Rh pairs at 5.57 Å and all at 5.60 Å", "energy_meV_per_magnetic_atom": -21}, {"order": "parallel spins", "energy_meV_per_magnetic_atom": 0}]}, "ground_state": {"method": "r²SCAN", "program": "dft", "energy_above_hull_meV_per_atom": 0}, "notes_on_the_results": {"notes": ["By their coarse meshes of k-points, the list's energies can be several meV off.", "Spins are opposed in 3/5 of the Rh–Rh pairs at 5.57 Å and in all at 5.60 Å. The spins form alternating (1 1 −1) layers, 3.9 Å apart.", "This is the lowest state found from nine collinear starts. The list's distances and energies, per Rh, are from rougher runs with fewer k-points, on the structure relaxed from parallel spins. With the full k-points, and relaxed only where that promised a gain, this state lies 30 meV per Rh below parallel spins. Relaxing this order promised next to no gain, so its structure is the one to which the parallel start relaxed. The list leaves out further states, from −14.7 up.", "Without a U, the gap in r²SCAN of a compound with moments on an open d shell can be several times too narrow.", "The ground state leaves out spin–orbit coupling, which is strong on Rh, and can change or remove the moments, and with them the order and any gap."]}}